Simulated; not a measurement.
{"formula": "ZnZrN2", "space_group": "P3m1", "property": "point defect", "of": {"defect": "N on Zn's site"}, "method": {"name": "r²SCAN supercell at one k-point, searched from several starting structures in PBEsol, relaxed in VASP, given its energies by single points in our DFT code, corrected for its size, and set against HSE06's band edges", "program": "VASP 6.6.1 for the supercells' structures, with our DFT code for their energies, our DFT code for the band edges and the permittivity, and pydefect 0.10.1 for the correction", "known_error": "This sort of defect wasn't checked systematically, but donors' levels deeper than 0.1 eV were 0.4 eV from measured ones on average, and anion vacancies' 0.6 eV; formation energies were 0.5 eV off for Schottky and Frenkel pairs, nearly all in halides, and a like calculation of neutral oxygen vacancies was 0.8 eV off. All those tests but the oxygen vacancies' had VASP's energies for the supercells, and not our DFT code's. The cells weren't relaxed again in our DFT code, which would usually change the energies only slightly. A capture's relaxation and emission peak are more sensitive to that."}, "notes": ["Charges from +3 to −3 were calculated, in a supercell of 72 atoms whose images lie 9.8 Å apart. There, at one mean-value k-point, away from Γ, VASP relaxed 30 defect structures with PBEsol, and then, with r²SCAN, the best at each charge that the defect held. A relaxation stops, often at its first step in the second functional, once it is predicted to gain under 4 meV more in the first or 8 meV in the second, and that gain is counted. One that runs out of steps may have up to 50 meV left. The size correction (after Kumagai and Oba) uses a static permittivity of 14 to 48 by axis.", "The remaining notes are on the crystal's structure and ground state.", "The gap in r²SCAN is typically 20 to 30% too narrow, by our tests."], "caution": "Some of these results are doubtful; see the notes after them.", "structure": {"cell": {"a": 3.279, "c": 5.274}, "sites": [["Zn", "1a", 0, 0, 0], ["Zr", "1b", "1/3", "2/3", 0.4479], ["N", "1a", 0, 0, 0.6332], ["N", "1c", "2/3", "1/3", 0.1898]], "relaxed_in": "r²SCAN", "starting_structure": "a calculated one from the Materials Project"}, "values": {"host_band_gap_eV": 3.21, "stable_charges": null, "transition_levels": [{"charges": "+3/0", "above_valence_band_eV": null, "below_conduction_band_eV": null}, {"charges": "0/-1", "above_valence_band_eV": null, "below_conduction_band_eV": null}, {"charges": "-1/-2", "above_valence_band_eV": 1.96, "below_conduction_band_eV": 1.25}, {"charges": "-2/-3", "above_valence_band_eV": 1.96, "below_conduction_band_eV": 1.25}], "formation_energy_with_fermi_level_at_valence_band_top_eV": {"+3": 0.49, "+2": 2.3, "0": null, "-1": 6.09, "-2": 8.04, "-3": 10.0}, "formation_energy_with_fermi_level_in_mid_gap_eV": null, "growth_for_these_energies": {"chemical_potentials_from_elements_at_0_K_eV": {"N": -0.41, "Zn": 0.0}, "in_equilibrium_with": ["elemental Zn", "solid Zr₃N₄ from the Materials Project"]}, "unpaired_electrons": {"+3": 0, "-1": 0, "-2": 1, "-3": 0}, "capture_of_a_carrier": {"charge_before": 2, "captures": "hole", "zero_phonon_line_eV": 1.8, "relaxation_energy_eV": 1.36, "mean_phonon_energy_meV": 66, "huang_rhys_factor": 20.5, "classical_barrier_to_nonradiative_capture_eV": 0.04, "emission_peak_if_radiative_eV": null, "emission_width_at_300_K_eV": null}}, "ground_state": {"method": "r²SCAN", "program": "our DFT code", "energy_above_hull_meV_per_atom": 0, "magnetic_order": "none"}, "notes_on_the_results": {"notes": ["Aligned by the mean electrostatic potential, HSE06's valence-band top lies 0.52 eV below r²SCAN's, and its conduction-band bottom 0.21 eV above r²SCAN's, whose gap is 2.48 eV with the supercell's settings. Unless it is said below, a deep level stays put while those edges move, so its depth changes by that edge's shift.", "The formation energies and levels are from single points in our DFT code with r²SCAN, at the same k-point, on the structures that VASP relaxed: the perfect cell's and the defect's at charges of +3, +2, +1, 0, −1, −2 and −3. The elements' energies are our DFT code's too, as the chemical potentials are. The structures, the spins, the orbitals that decide which states count, the trapped hole's binding and the relaxation that follows a capture are VASP's. So are r²SCAN's own gap and band edges above.", "The level (0/−1) isn't settled: at a charge of 0, the search for a trapped hole found only one that has at most a quarter of its orbital on any one atom, and whose depth this method can't give. Such a carrier can still be a small polaron that one atom shares with its neighbours. By r²SCAN or r²SCAN+rVV10, with the self-interaction taken out, most that we examined had over two thirds of their orbital on seven atoms. Whatever that state's energy, the charges +1 and −1 cross 1.33 eV above the valence-band top and 1.88 eV below the conduction-band bottom, so the acceptor level is at least that deep. The charge of +3 may not be stable at all, since the state at a charge of 0 may lie lower.", "At a charge of +3, it has 2 N at 1.18 Å, where Zn had 4 N at 1.93 to 2.14 Å (of which 2 N are now 2.95 Å away), and lies 0.9 Å off the site. At a charge of −1, it has 1 N at 1.22 Å, where Zn had 4 N at 1.93 to 2.14 Å (of which 3 N are now 2.69 to 3.37 Å away), and lies 1.2 Å off the site. At a charge of −2, with one unpaired electron and 58% of the atoms' spin on one N, it has 1 N at 1.33 Å, where Zn had 4 N at 1.93 to 2.14 Å (of which 3 N are now 2.75 to 3.56 Å away), and lies 1.3 Å off the site. At a charge of −3, it has 1 N at 1.40 Å, where Zn had 4 N at 1.93 to 2.14 Å (of which 3 N are now 2.70 to 2.85 Å away), and lies 1.1 Å off the site.", "At a charge of +1 it or the atoms near it can rearrange, but the best such structure that was found misses being stable by 0.14 eV where it comes nearest: it has 2 N at 1.29 to 1.33 Å, where Zn had 4 N at 1.93 to 2.14 Å (of which 2 N are now 2.90 to 3.39 Å away), and lies 1.2 Å off the site.", "By these energies the crystal can't form from N₂ at 1000 K and 1 bar (−1.03 eV for N), so the growth that needs the least of that gas is taken, whether or not it is the best.", "At a charge of +2 the defect can capture a hole from the valence-band top, which frees 1.80 eV. The atoms then move, by 3.1 amu^½ Å in mass-weighted distance, and give 1.36 eV to phonons, so the emission peaks at 0.45 eV. Of that relaxation, 0.16 eV is the correction for the cell's size, mostly for the ions' polarisation beyond it. The motion and its forces are only those within the cell. By the forces that set off that motion, the phonons' mean energy is 66 meV, and so the Huang–Rhys factor is 20. That makes the band 0.71 eV wide at half its height in the cold, and 0.76 eV at 300 K. The two states' parabolas cross 0.04 eV up, which is the classical barrier to capture without light. Any error in HSE06's gap passes into these energies. This capture is at the level (+3/+2), 1.80 eV above the valence-band top and 1.40 eV below the conduction-band bottom. That isn't among the levels above, since the state at a charge of +2 misses being stable by 0.40 eV where it comes nearest. In that state, with one unpaired electron and 76% of the atoms' spin on three N, it has 2 N at 1.25 Å, where Zn had 4 N at 1.93 to 2.14 Å (of which 2 N are now 2.80 to 3.12 Å away), and lies 0.9 Å off the site. Stiff modes rule the phonons' mean energy, so the Huang–Rhys factor is a lower bound. By these energies so much of what the capture frees goes to phonons that it would hardly give light, so its peak and width are only for information. In our tests in GaN, this method's emission peaks were 0.15 to 0.9 eV too low.", "These further numbers aren't settled. A state at a charge of 0 isn't counted, since a carrier might trap itself more deeply. If it is counted, then by r²SCAN's own states, at +3, +2, +1, 0, −1, −2 and −3, (+3/0) lies 1.33 eV above the valence-band top, and (0/−1) lies 1.60 eV below the conduction-band bottom. The formation energy in mid-gap is then 4.48 eV, under the conditions of growth that favour the defect most. At a charge of 0 the search for a trapped hole found one that is bound by 1.28 eV, but only 25% of it lies on its leading atom. The distortion that traps the hole costs 0.50 eV, so that its light would peak at 1.42 eV.", "There is only a bound on the energy at a charge of 0, so the levels on either side aren't settled, and nor is the energy in mid-gap. A separate search, for the crystal's doping limits, found this defect lower, with a formation energy at the valence-band top of 3.00 eV at a charge of +1 (for a charged state, that is VASP's energy plus the two codes' difference in this study). So which charges are stable isn't settled, nor is any level or energy that this undercuts.", "These numbers aren't settled, and are only for information. The charges that came out stable are +3, −1, −2 and −3. With the Fermi level at the valence-band top, the formation energy came out at 3.43 eV at a charge of +1 and 6.08 eV or less at 0. A bound isn't a run's energy, but that of the next charge with a weakly bound carrier added. Counted from the valence-band top, the runs put the level (+3/−1) at 1.40 eV. In mid-gap the formation energy came out at 4.49 eV.", "The charge −2 is stable by only 0.01 eV, which is within this method's error, so it may not be stable at all. Only the nearest neighbours are listed, so longer bonds may be left out. HSE06 often makes so wide a gap too narrow, by a few tenths of an eV or, in the widest, by over 2 eV, so levels may lie further from one edge or both than is given, and one just inside the true gap may be missed. The edges' error also passes into the formation energies of charged states, and of those with a shallow or localised carrier."]}, "run_times": {"this_property": ["Our DFT code, r²SCAN single point, 9 runs: from 5 s (4 atoms, 240 k-points) to 67 s (72 atoms, 1 k-point, spin-polarised, charged cell) on 4 vCPUs, summing to 5.5 min.", "Our DFT code, HSE06 single point with band energies, 2 runs (4 atoms, 240 k-points): 15 s (bands at 1 k-point) and 16 s (bands at 2 k-points) on 16 vCPUs (AMD EPYC).", "Our DFT code, r²SCAN single point with band energies (4 atoms, 450 k-points, bands at 4 k-points): 5 s on 4 vCPUs (AMD EPYC).", "Our DFT code, r²SCAN DFPT Γ-point phonons, permittivity and Born charges with their ground state (4 atoms, 240 k-points, further k-points of its own for the field's response): 20 s on 4 vCPUs (AMD EPYC).", "pydefect, finite-size charge corrections, 44 runs: 2 to 4 s each on 4 vCPUs, summing to 1.9 min.", "Its runs, timed or not, include those on the perfect crystal, and any on an element, but not those behind its hull of competing phases."]}}